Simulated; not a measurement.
{"formula": "Sc6RhSe2", "space_group": "P-62m", "property": "a calculation that gave no result", "of": {"calculation": "magnetocrystalline anisotropy", "settings": {"functional": "r2SCAN", "self-consistent": false}}, "method": {"name": "magnetocrystalline anisotropy, for the crystal as relaxed in r²SCAN", "program": "dft"}, "caution": "The crystal's structure or ground state is in some doubt; see the notes after the results.", "structure": {"cell": {"a": 7.489, "c": 3.706}, "sites": [["Sc", "3f", 0.4001, 0, 0], ["Sc", "3g", 0.7494, 0, 0.5], ["Rh", "1a", 0, 0, 0], ["Se", "2d", "1/3", "2/3", 0.5]], "relaxed_in": "r²SCAN", "starting_structure": "a calculated one from the Alexandria database"}, "ground_state": {"method": "r²SCAN", "program": "dft", "energy_above_hull_meV_per_atom": 83, "magnetic_order": "ferromagnetic", "kind_of_order_is_decided_in_this_method": false}, "notes_on_the_results": {"notes": ["The anisotropy is not settled, since the spins' response to spin–orbit coupling could not be solved.", "The remaining notes are on the crystal's structure and ground state.", "The magnetic order is undecided, since the lowest states are too close to rank with confidence. DFT often gives a metal weak moments that the real one lacks, so this one's may not be real."]}, "run_times": {"this_calculation": ["r²SCAN single point with force-theorem magnetic anisotropy, stopped by an error (9 atoms, 250 k-points, spin-polarised): 38 s on 16 vCPUs (AMD EPYC)."]}}